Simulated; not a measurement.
{"reaction": "AlHMe2 → AlHMe + Me", "what": "Loss of Me from hydridodimethylaluminium (DMAH) as a radical, in the gas", "ligands": {"Me": "methyl"}, "about": "Each species is calculated as one uncharged molecule in vacuum, in its lowest form found, whatever its form in a real solid, liquid or vapour. Molecules are chosen to fill series, and some have never been made.", "series": ["Loss of Me from MHMe2 as a radical, in the gas", "Loss of X from AlHX2 as a radical, in the gas", "Loss of Me from AlMe2Z as a radical, in the gas", "Loss of Me from AlMeₙH₃₋ₙ as a radical, in the gas"], "method": {"program": "The DFT code, in Gaussian basis sets, with all electrons and scalar relativity (X2C).", "structures": "Shapes, conformers and spins were searched with the learned potential OrbMol-v2. The lowest few of each spin were then relaxed in PBE0-D3(BJ), which also gave the harmonic vibrations. That used x2c-TZVPPall on C and H, and the energies' basis on other atoms.", "energies": "Single points on those structures, each with a search for lower electronic states, in x2c-TZVPPall (quadruple zeta from K on) with added diffuse functions, and with no counterpoise correction. Open shells are unrestricted, and so is a singlet where that lowers it. Each species has the spin that is lowest in ωB97M-V, which is the main method. ωB97M(2) is a double hybrid.", "CCSD(T)": "On restricted Hartree–Fock orbitals, in x2c-TZVPPall, plus MP2's change on going to x2c-QZVPPall with added diffuse functions. Hf to Hg instead have cc-pwCVTZ-PP and cc-pwCVQZ-PP, with core potentials. The valence is correlated, with any shells just under it, and the rest is frozen. It isn't extrapolated to a complete basis.", "thermal_terms": "An ideal gas at 1 bar, of rigid rotors with PBE0-D3(BJ)'s unscaled harmonic vibrations. The entropy of modes under about 100 cm⁻¹ is damped by Grimme's formula. Only one conformer counts, so entropies and free energies of floppy molecules are rough. All the methods share these terms, and the spin–orbit shift.", "charges_and_bond_orders": "Intrinsic charges and spin populations come from the DFT code's own form of intrinsic atomic orbitals, and bond orders are Wiberg–Mayer indices in similar orbitals.", "spin_orbit_coupling": "Only degenerate radicals' first-order lowering is counted, from their PBE0 orbitals, or for a free atom from the DFT code's built-in PBE atom."}, "check_against_measurements": "This reaction counts as unchecked, as the check had too few cases like it. On 36 measured main-group bond enthalpies (nearly all to H, halogens or alkyls, and none of them to Ga or In), ωB97M-V is off by a mean of 10 kJ/mol (3.1%), and passes the marks that were set beforehand.", "check_of_the_search": "Of 139 random reactions that were searched again, with 2.5 times the effort and other random starts, 0 of 263 species and 2 of 32 saddles came out over 4 kJ/mol lower. The largest fall in a barrier was 41 kJ/mol (13%). The reaction enthalpies moved by a mean of 0.1 kJ/mol (0.04%). That leaves out 1 whose repeat hadn't ended.", "products_less_reactants": {"enthalpy_at_298_K_kJ_per_mol": {"ωB97M-V": 355.6, "PBE0-D3(BJ)": 331.8, "r²SCAN-D4": 319.4, "ωB97M(2)": 351.2, "CCSD(T)": 343.5}, "agreement": "The 5 values agree on its sign. They span 36 kJ/mol, or 10% of ωB97M-V's.", "its_parts_kJ_per_mol": {"ωB97M-V electronic energy": 369.5, "spin–orbit shift": 0.0, "PBE0-D3(BJ) zero-point energy": -18.2, "heating to 298 K": 4.4}, "PBE0-D3(BJ)_entropy_at_298_K_J_per_mol_K": 149, "ωB97M-V_Gibbs_energy_at_1_bar_kJ_per_mol": {"298 K": 311, "500 K": 279, "700 K": 248}, "D3(BJ)_dispersion's_part_of_PBE0's_value_kJ_per_mol": 3.9}, "the_broken_bond_in_PBE0-D3(BJ)": {"ligand": "Me", "distances_Å": {"Al–C": 1.954}, "bond_order": 0.84, "relaxed_force_constant_N_per_m": 229, "ligand's_intrinsic_charge_e": -0.39, "ligand's_Bader_charge_e": -0.76, "electronic_energy_to_part_the_unrelaxed_fragments_kJ_per_mol": 385, "their_relaxation_afterwards_kJ_per_mol": {"the rest": -1, "the ligand": -39}}, "ceilings_on_the_rate": {"method": "A rough ceiling, as no path was searched: the equilibrium constant, times the rate at which the two products would rejoin if every collision of hard spheres 5 Å across did so, and at most kT/h. A barrier to rejoining, a change of spin or the need to line up makes the real rate lower, perhaps by powers of ten. It's the forward rate alone, in the high-pressure limit, so a small molecule at a reactor's pressure can be far slower, and a surface far faster. The rates aren't checked against measurements, and an error of 10 kJ/mol changes one 8-fold at 300 °C. The methods share their entropies, whose error can be tenfold too, and isn't in the spread.", "200 °C": {"log10_of_the_rate_per_s": {"ωB97M-V": -21.3, "PBE0-D3(BJ)": -18.6, "r²SCAN-D4": -17.3, "ωB97M(2)": -20.8, "CCSD(T)": -19.9}, "spread_across_methods_in_powers_of_ten": 4.0, "in_ωB97M-V": {"set_by": "the products' parting", "ΔH_kJ_per_mol": 356, "log10_of_the_prefactor_of_exp(−ΔH/RT)_per_s": 18.0}}, "300 °C": {"log10_of_the_rate_per_s": {"ωB97M-V": -14.4, "PBE0-D3(BJ)": -12.2, "r²SCAN-D4": -11.1, "ωB97M(2)": -14.0, "CCSD(T)": -13.3}, "spread_across_methods_in_powers_of_ten": 3.3, "in_ωB97M-V": {"set_by": "the products' parting", "ΔH_kJ_per_mol": 355, "log10_of_the_prefactor_of_exp(−ΔH/RT)_per_s": 18.0}}, "400 °C": {"log10_of_the_rate_per_s": {"ωB97M-V": -9.6, "PBE0-D3(BJ)": -7.7, "r²SCAN-D4": -6.7, "ωB97M(2)": -9.2, "CCSD(T)": -8.6}, "spread_across_methods_in_powers_of_ten": 2.8, "in_ωB97M-V": {"set_by": "the products' parting", "ΔH_kJ_per_mol": 354, "log10_of_the_prefactor_of_exp(−ΔH/RT)_per_s": 17.9}}}, "species": [{"species": "AlHMe2", "name": "hydridodimethylaluminium (DMAH)", "formula": "C2H7Al", "spin": "singlet", "starts_relaxed": {"by the learned potential": 16, "by DFT, until clearly higher": 1}, "in_PBE0-D3(BJ)": {"bonds_to_the_centre": [{"ligand": "H", "count": 1, "distances_Å": {"Al–H": 1.593}, "bond_order": 0.9, "relaxed_force_constant_N_per_m": 203, "ligand's_intrinsic_charge_e": -0.25}, {"ligand": "Me", "count": 2, "distances_Å": {"Al–C": 1.953}, "bond_order": 0.84, "relaxed_force_constant_N_per_m": 229, "ligand's_intrinsic_charge_e": -0.39}], "angles_degrees": {"C–Al–C": [121], "C–Al–H": [119, 120]}, "centre's_charge_e": {"intrinsic": 1.03, "Bader": 2.27}, "dipole_moment_D": 0.67, "highest_filled_level_eV": -7.76, "orbital_gap_eV": 6.87, "zero_point_energy_kJ_per_mol": 201.6, "entropy_at_298_K_J_per_mol_K": 316, "strongest_harmonic_infrared_bands_[cm⁻¹,km/mol]": [[710, 130], [740, 80], [776, 264], [1216, 54], [1884, 245]], "atoms_Å": "Al 0.000 0.000 0.000; H -1.112 -0.915 -0.681; C -0.494 1.126 1.518; H -1.527 1.475 1.458; H 0.158 1.996 1.629; H -0.413 0.551 2.447; C 1.837 -0.031 -0.665; H 2.546 -0.225 0.146; H 2.001 -0.779 -1.443; H 2.112 0.944 -1.080"}}, {"species": "AlHMe", "name": "hydrido(methyl)aluminium", "formula": "CH4Al", "spin": "doublet", "⟨S²⟩_in_ωB97M-V": 0.751, "starts_relaxed": {"by the learned potential": 24, "by DFT, until clearly higher": 3}, "in_PBE0-D3(BJ)": {"bonds_to_the_centre": [{"ligand": "H", "count": 1, "distances_Å": {"Al–H": 1.608}, "bond_order": 0.92, "relaxed_force_constant_N_per_m": 186, "ligand's_intrinsic_charge_e": -0.23}, {"ligand": "Me", "count": 1, "distances_Å": {"Al–C": 1.964}, "bond_order": 0.89, "relaxed_force_constant_N_per_m": 211, "ligand's_intrinsic_charge_e": -0.37}], "angles_degrees": {"C–Al–H": [118]}, "centre's_charge_e": {"intrinsic": 0.59, "Bader": 1.47}, "centre's_intrinsic_spin_population": 0.85, "dipole_moment_D": 0.68, "highest_filled_level_eV": -5.27, "orbital_gap_eV": 3.33, "zero_point_energy_kJ_per_mol": 105.2, "entropy_at_298_K_J_per_mol_K": 270, "strongest_harmonic_infrared_bands_[cm⁻¹,km/mol]": [[456, 31], [620, 47], [752, 114], [1804, 257], [3098, 9]], "atoms_Å": "Al 0.000 0.000 0.000; H -0.450 -1.461 0.500; C 0.518 0.196 -1.884; H -0.318 -0.110 -2.523; H 1.351 -0.481 -2.103; H 0.814 1.206 -2.167"}}, {"species": "Me", "name": "methyl radical", "formula": "CH3", "smiles": "[CH3]", "spin": "doublet", "⟨S²⟩_in_ωB97M-V": 0.753}], "run_times": ["search over shapes, conformers and spins, with the learned potential OrbMol-v2, 3 runs (4 to 10 atoms): 14 to 26 s each on 4 vCPUs (AMD EPYC).", "PBE0-D3(BJ) relaxations and vibrations, in the DFT code, 3 runs (4 to 10 atoms): 14 to 33 s each on 4 vCPUs (AMD EPYC, Intel Xeon).", "single points in four functionals, with PBE0's charges and bond orders, in the DFT code, 3 runs (4 to 10 atoms): 15 to 32 s each on 4 vCPUs (AMD EPYC).", "CCSD(T) in a triple-zeta basis, and MP2 in a quadruple-zeta one, in the DFT code (10 atoms): 8 s on 8 vCPUs (AMD EPYC).", "CCSD(T) in a triple-zeta basis, and MP2 in a quadruple-zeta one, in the DFT code, 2 runs (4 to 6 atoms): 4 to 9 s each on 4 vCPUs (AMD EPYC).", "PBE0-D3(BJ) single points of the two unrelaxed fragments, in the DFT code (6 atoms): 3 s on 4 vCPUs (AMD EPYC)."]}